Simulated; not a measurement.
{"subject": "GaAs with Si on 1.56% of the As sites (3.4×10²⁰ cm⁻³)", "series": ["Dopants on 1.56% of the As sites of GaAs (3.4×10²⁰ cm⁻³)", "Si on As in GaAs"], "host": {"name": "GaAs", "space_group": "F-43m", "conventional_vectors_ang": {"a": [5.668, 0.0, 0.0], "b": [0.0, 5.668, 0.0], "c": [0.0, 0.0, 5.668]}, "about": "Its lattice was relaxed beforehand in our DFT code, with r²SCAN.", "conduction_edge_at": "Γ", "valence_edge_at": "Γ"}, "cell": {"about": "One neutral dopant in a periodic cell with the undoped lattice, so the dopants form an ordered array, all of them substitutional, with no pairs, clusters or compensating defects. It doesn't show whether so much can be dissolved, or how much of it would be active in a real sample. In particular, one neutral dopant can't form a negative DX centre by taking another's electron.", "formula": "Ga64As63Si", "nearest_dopants_apart_ang": 16.0, "vectors_ang": [[0.0, 11.336, 11.336], [11.336, 0.0, 11.336], [11.336, 11.336, 0.0]]}, "structure": {"method": "r²SCAN in VASP 6.6.1 (our patched build), on a k-mesh of 3×3×3, through Γ, with our own optimiser. PBEsol first relaxed 6 starts with no symmetry in a cell of 64 atoms: the dopant on its site, with its neighbours moved out or in, with a bond broken in either of two ways, and shaken. r²SCAN then relaxed the lowest few there, each with the symmetry that it nearly had, and the best once more with no symmetry and a bond stretched. The lowest, and up to three others that might be lower at this concentration, were then relaxed in this cell. A form with less symmetry is taken only if it's lower by about 0.03 eV. In r²SCAN, a dopant whose valence differs from the replaced atom's began with a moment, and unless one is given lost it, or was lower without it. A hybrid's own relaxation, which wasn't run, might trap a carrier that this leaves free.", "site": "As site, beside 4 Ga", "point_group": "-43m", "keeps_the_site's_symmetry": true, "dopant's_move_ang": 0.0, "bonds_ang": ["Ga 2.378", "Ga 2.378", "Ga 2.378", "Ga 2.378"], "the_replaced_atom's_bonds_ang": ["Ga 2.454", "Ga 2.454", "Ga 2.454", "Ga 2.454"], "atoms_near_the_dopant_ang": ["Si 0.000 0.000 0.000", "Ga 1.373 1.373 -1.373", "Ga -1.373 -1.373 -1.373", "Ga 1.373 -1.373 1.373", "Ga -1.373 1.373 1.373", "As 2.831 2.831 -0.013", "As -2.831 -2.831 -0.013", "As 2.831 -0.013 2.831", "As 0.013 -2.831 2.831", "As -2.831 -0.013 -2.831", "As 0.013 2.831 -2.831", "As -0.013 2.831 2.831", "As -2.831 0.013 2.831", "As -2.831 2.831 0.013", "As -0.013 -2.831 -2.831", "As 2.831 0.013 -2.831", "As 2.831 -2.831 0.013"]}, "lattice_strain": {"method": "r²SCAN in VASP 6.6.1 (our patched build): the doped cell's stress, less the undoped cell's and corrected for the plane waves' cutoff and the forces left on its atoms, over the host's stiffness. This is the strain that would free the cell, to first order, averaged over the dopant's orientations. It includes the free carriers' own effect. The bands below are at the undoped lattice, and the gap's further change is the undoped host's under this strain, in r²SCAN.", "known_error": "Against measured lattices, for 17 dopants in Si, Ge, diamond, GaAs, GaSb and two oxides, the median error in the strain over the dopants' density was 0.25 Å³, or 9%, with every sign right, which passed our check. In those oxides, Nb's in SrTiO₃ was 1% too large, and Sn's in In₂O₃ 37% too small. It has no layered host.", "mean_linear_strain_percent": -0.017, "linear_strain_over_the_dopants'_density_ang3": -0.51, "gap's_further_change_eV": 0.004}, "bands": {"method": "Each method is a self-consistent run in VASP 6.6.1 (our patched build) on the structure above, with a Gaussian smearing of 0.08 eV and no spin–orbit coupling. Our own script unfolds its orbitals by projecting them on the host's Bloch states. A doped cell's band edge is where most of the weight of the host's edge state has gone, so the dopant's own states may lie in the gap beyond it. Where the dopant splits degenerate states, an edge or valley is the mean of those that fold onto one k-point of the cell. Changes are from the same cell with no dopant, and an edge's own shift is against the mean potential at the cores of the host's atoms beyond the dopant's neighbours. A share on an atom is that of the weight within all the atoms' spheres. Carriers count as free where over half of their orbital (or 35%, if that gives a whole number of them) lies on the host's few states nearest the edge, or nearly all on its nearest dozen, and the edge itself holds some. Two filled orbitals that share one such state evenly count as one. The plane waves reach 430 eV, with the PAW files As_GW, Ga_d_GW and Si_GW. The undoped host's Fermi surface for that many carriers comes from fine k-meshes of its primitive cell, in the same method, at 0 K, and gives the rigid bands' values. The unfolded band's shift and slope at 4 pairs of k-points then give the values with the dopant, and those with the same carriers in a uniform background in its place. Those points lie away from the array's Bragg planes, on HSE06's surface for the nearest of 0.5, 1, 2 or 3 carriers in the cell. An ordered array also slows an orbital just by mixing in the host's states that it folds nearby, as a random alloy wouldn't. So the slope is divided by that which the same mixture of up to 14 of the nearest would have in the rigid bands. The Fermi level and the edges keep the array's repulsion between those states, except among nearly level ones, whose mean is taken. The optical mass is ne²/ε₀ωp², with ωp unscreened, so a measured plasma edge lies lower by about √ε∞. It has no enhancement by phonons. None of these functionals has the carriers' dynamical screening, which narrows a real doped crystal's gap, and only the hybrid has part of their exchange. The absorption edge is the lowest vertical transition that the carriers don't block, whether or not it's allowed, with no excitons or band tails. The band that holds no carriers is taken to shift as its edge does. The array folds host states near the valence edge onto each other, and the dopant's self-consistent potential mixes them. The scattering potential is the root-mean-square matrix element between those that first become nearly level, about 0.20 eV from the edge and 0.48 Å⁻¹ apart, times the cell's volume. Where a second band is nearly level at the same wavevector, the mean includes the element with it too, which may be zero by symmetry. In the Born approximation the rate of scattering between them goes as its square. It isn't a mobility, and says nothing of scattering between other states. It's left out where the dopant mixes them strongly with further levels.", "known_error": "The masses missed our check against measured plasma energies: for 10 pairs of host and dopant, HSE06's median error was 32%, and the meta-GGAs' 19 to 34%. In HSE06, Mo in In₂O₃ got no mass, and counts as a miss. P in Ge was within 1%, Sn in In₂O₃ about 10% too light, C in GaAs 45% too heavy, and Nb in SrTiO₃ 65% too light. Two labs' masses for Al in ZnO themselves differ by a factor of 1.8. The rise of the absorption edge, or of the Fermi level over the valence edge, missed our check: for 10 donors in oxides and GaN, HSE06's was always above the measured one, by a median of 0.24 eV, or 82%, and the meta-GGAs' by 0.23 to 0.29 eV. It had the right order in 39 of the 41 pairs of one lab's samples that differ by over 0.05 eV. The gap's narrowing by carriers missed our check: for Si in β-Ga₂O₃ and Zn in GaAs, HSE06 gave only about 12% of that inferred from measurements, and the meta-GGAs about 5%. In our tests on F in ZnO and Al in Si, a cutoff of 620 eV with finer grids moved the meta-GGAs' change of gap, Fermi level and mass by at most 1%. For Al in 54 atoms of Si, a finer k-mesh moved HSE06's by 3%, 1% and under 1%. The array's shape matters. For 147 dopants in two shapes of cell, scaled to one concentration, r²SCAN's change of gap differed by a median of 0.012 eV (28% of it), and for one in ten by over 0.04 eV, or more than its own size. Between two shapes of cell, for 120 donors and acceptors in r²SCAN, the dopant's effect on the Fermi level differed by a median of 0.006 eV (2% of its depth), and for one in ten by over 0.04 eV (9%). Its effect on the mass differed by under 4% of the mass for nine in ten. ", "r²SCAN, a meta-GGA": {"k_mesh": "3×3×3, through Γ", "spin": "It was run without spin.", "outcome": "Each dopant gives 1 free hole to the host's valence band, or 3.4×10²⁰ cm⁻³.", "gap_change_eV": -0.018, "conduction_edge": {"shift_eV": 0.044, "weight_kept_percent": 98, "on_the_dopant_percent": 0.3}, "valence_edge": {"shift_eV": 0.062, "weight_kept_percent": 95, "on_the_dopant_percent": 2.5}, "next_valleys": [{"band": "conduction", "at": "L", "from_the_edge_when_undoped_eV": 0.41, "change_eV": -0.017}], "free_holes": {"with_the_dopant": {"fermi_level_below_the_valence_edge_eV": 0.14, "fermi_level_below_the_conduction_edge_eV": 1.047, "absorption_edge's_rise_eV": 0.241, "optical_mass_in_electron_masses": 0.395, "unscreened_plasma_energy_eV": 1.09}, "undoped_in_a_uniform_background": {"gap_change_eV": 0.003, "fermi_level_below_the_valence_edge_eV": 0.143, "absorption_edge's_rise_eV": 0.265, "optical_mass_in_electron_masses": 0.388, "unscreened_plasma_energy_eV": 1.1}, "undoped_with_rigid_bands": {"fermi_level_below_the_valence_edge_eV": 0.143, "absorption_edge's_rise_eV": 0.263, "optical_mass_in_electron_masses": 0.387, "unscreened_plasma_energy_eV": 1.11, "states_at_the_fermi_level_per_eV_cm3": 3.7e+21}, "rigid_bands'_change_with_spin_orbit_coupling": {"fermi_level's_depth_eV": 0.086, "optical_mass_percent": 25}}, "band_at_the_fermi_surface": {"slope_over_the_undoped_band's": 0.98, "at_each_pair_of_k_points": [0.98, 0.98, 0.98, 0.98], "with_only_the_seven_nearest_put_down_to_the_array": 0.98, "with_the_array's_own_slowing": 0.93, "weight_kept_percent": 93, "on_the_dopant_percent": 2.9, "mostly_in_its_shell": "p", "on_the_replaced_atom_when_undoped_percent": 1.1}, "scattering_potential_for_holes_eV_ang3": 56.0}, "TASK, a meta-GGA made for band gaps": {"k_mesh": "3×3×3, through Γ", "spin": "It was run without spin.", "outcome": "Each dopant gives 1 free hole to the host's valence band, or 3.4×10²⁰ cm⁻³.", "gap_change_eV": -0.027, "conduction_edge": {"shift_eV": 0.043, "weight_kept_percent": 97, "on_the_dopant_percent": 0.2}, "valence_edge": {"shift_eV": 0.07, "weight_kept_percent": 95, "on_the_dopant_percent": 2.6}, "next_valleys": [{"band": "conduction", "at": "L", "from_the_edge_when_undoped_eV": 0.338, "change_eV": -0.017}], "free_holes": {"with_the_dopant": {"fermi_level_below_the_valence_edge_eV": 0.147, "fermi_level_below_the_conduction_edge_eV": 1.662, "absorption_edge's_rise_eV": 0.232, "optical_mass_in_electron_masses": 0.385, "unscreened_plasma_energy_eV": 1.11}, "undoped_in_a_uniform_background": {"gap_change_eV": 0.004, "fermi_level_below_the_valence_edge_eV": 0.151, "absorption_edge's_rise_eV": 0.267, "optical_mass_in_electron_masses": 0.378, "unscreened_plasma_energy_eV": 1.12}, "undoped_with_rigid_bands": {"fermi_level_below_the_valence_edge_eV": 0.151, "absorption_edge's_rise_eV": 0.263, "optical_mass_in_electron_masses": 0.377, "unscreened_plasma_energy_eV": 1.12, "states_at_the_fermi_level_per_eV_cm3": 3.5e+21}}, "band_at_the_fermi_surface": {"slope_over_the_undoped_band's": 0.98, "at_each_pair_of_k_points": [0.98, 0.98, 0.98, 0.98], "with_only_the_seven_nearest_put_down_to_the_array": 0.98, "with_the_array's_own_slowing": 0.93, "weight_kept_percent": 92, "on_the_dopant_percent": 3.0, "mostly_in_its_shell": "p", "on_the_replaced_atom_when_undoped_percent": 1.2}, "scattering_potential_for_holes_eV_ang3": 57.0}, "LAK, a meta-GGA made for gaps and bonding": {"k_mesh": "3×3×3, through Γ", "spin": "It was run without spin.", "outcome": "Each dopant gives 1 free hole to the host's valence band, or 3.4×10²⁰ cm⁻³.", "gap_change_eV": -0.028, "conduction_edge": {"shift_eV": 0.039, "weight_kept_percent": 97, "on_the_dopant_percent": 0.2}, "valence_edge": {"shift_eV": 0.067, "weight_kept_percent": 95, "on_the_dopant_percent": 2.8}, "next_valleys": [{"band": "conduction", "at": "L", "from_the_edge_when_undoped_eV": 0.271, "change_eV": -0.012}], "free_holes": {"with_the_dopant": {"fermi_level_below_the_valence_edge_eV": 0.137, "fermi_level_below_the_conduction_edge_eV": 1.525, "absorption_edge's_rise_eV": 0.22, "optical_mass_in_electron_masses": 0.412, "unscreened_plasma_energy_eV": 1.07}, "undoped_in_a_uniform_background": {"gap_change_eV": 0.0, "fermi_level_below_the_valence_edge_eV": 0.141, "absorption_edge's_rise_eV": 0.252, "optical_mass_in_electron_masses": 0.403, "unscreened_plasma_energy_eV": 1.08}, "undoped_with_rigid_bands": {"fermi_level_below_the_valence_edge_eV": 0.141, "absorption_edge's_rise_eV": 0.252, "optical_mass_in_electron_masses": 0.402, "unscreened_plasma_energy_eV": 1.08, "states_at_the_fermi_level_per_eV_cm3": 3.7e+21}}, "band_at_the_fermi_surface": {"slope_over_the_undoped_band's": 0.98, "at_each_pair_of_k_points": [0.98, 0.97, 0.98, 0.98], "with_only_the_seven_nearest_put_down_to_the_array": 0.97, "with_the_array's_own_slowing": 0.92, "weight_kept_percent": 92, "on_the_dopant_percent": 3.2, "mostly_in_its_shell": "p", "on_the_replaced_atom_when_undoped_percent": 1.1}, "scattering_potential_for_holes_eV_ang3": 55.0}, "no_result": {"HSE06": "It wasn't run in this cell."}, "agreement": "The methods agree on the number of free carriers. At the undoped lattice the gap narrows in r²SCAN, TASK and LAK. Against the rigid bands', the optical mass changes by no more than 8% in r²SCAN, TASK and LAK."}, "run_times": ["PBEsol relaxation of a doped cell in VASP, 6 runs (64 atoms): 239 to 291 s each on 8 vCPUs (AMD EPYC, Intel Xeon).", "r²SCAN relaxation of a doped cell in VASP, 4 runs (64 to 128 atoms): 920 to 6,349 s each on 32 vCPUs (AMD EPYC).", "r²SCAN bands of the doped cell in VASP (128 atoms): 4,211 s on 32 vCPUs (AMD EPYC).", "r²SCAN bands of the undoped cell in VASP (128 atoms): 3,652 s on 32 vCPUs (AMD EPYC).", "r²SCAN bands of the undoped cell with carriers in a uniform background in VASP (128 atoms): 3,106 s on 32 vCPUs (AMD EPYC).", "TASK bands of the doped cell in VASP (128 atoms): 3,753 s on 32 vCPUs (AMD EPYC).", "TASK bands of the undoped cell in VASP (128 atoms): 3,306 s on 32 vCPUs (Intel Xeon).", "TASK bands of the undoped cell with carriers in a uniform background in VASP (128 atoms): 3,609 s on 32 vCPUs (AMD EPYC).", "LAK bands of the doped cell in VASP (128 atoms): 3,944 s on 32 vCPUs (AMD EPYC).", "LAK bands of the undoped cell in VASP (128 atoms): 3,449 s on 32 vCPUs (AMD EPYC).", "LAK bands of the undoped cell with carriers in a uniform background in VASP (128 atoms): 2,603 s on 32 vCPUs (AMD EPYC).", "r²SCAN stress of the doped cell in VASP (128 atoms): 3,357 s on 32 vCPUs (AMD EPYC).", "r²SCAN stress of the undoped cell in VASP (128 atoms): 3,345 s on 32 vCPUs (AMD EPYC)."]}